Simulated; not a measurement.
{"material": "amorphous CaMgO₂ on monolayer MoS₂", "family": "amorphous insulators on monolayer channels", "design": {"channel": "MoS2", "host": "Ca", "guest": "Mg", "share": 0.5, "nitrogen": 0}, "what": "one periodic stack of amorphous CaMgO₂ and monolayer MoS₂, with two interfaces", "formula": "Ca33Mg33Mo12H8O70S24", "method": "A stack is periodic, with one perfect trigonal prismatic sheet of 12 formula units between the two faces of a film of the insulator. The film was melted and quenched alone by the learned potential PET-MAD, with every mass set to 25 u, and four hydrogens on each face, which extra anions balance (two H₂O in an oxide). Restraints kept it within 21 Å, the anions apart, and each hydrogen on an anion near its face. That potential, with D3's dispersion, laid the sheet on the film and set the stack's height. Then r²SCAN+rVV10 relaxed its atoms for up to about eight steps at Γ, and r²SCAN at one other k-point lined up the sheet and the film's middle by the potentials at their atoms. The insulator's edges are medians over 6 cells of the glass alone, which PET-MAD quenched and r²SCAN relaxed. They are from PBE0 with 1/ε∞ of exact exchange, in one snapshot of PET-MAD's zero-point and 300 K vibrations. The sheet is cut from the 2H crystal, as r²SCAN+rVV10 relaxes that. Its edges are the free sheet's in HSE06, each moved as spin–orbit coupling moves r²SCAN's. The code is our DFT code, but for the crystal, the spin–orbit shifts and the glass's ε∞, which are VASP's.", "check_against_measurements": {"summary": "This method failed its check, against 20 barriers for holes by photoemission on MoS₂ and WS₂ of one or more layers. A change of insulator was 1.31 eV off (root mean square), where 0.5 was allowed and predicting no change gives 1.28. The values were 1.0 eV off, and the worst, one each of TiO₂ and ZnO, 2.5 eV. Three changes of channel on silica were 0.95 eV off, against 0.57. Six conduction edges by internal photoemission were from 0.4 eV too low to 1.4 eV too high. These figures are from before hydrogen was tethered to the anions in the melt. The channel's gap, which the barrier for electrons subtracts, is unchecked, as are the density, the permittivity and the bonds.", "properties": {}}, "caveats": ["The barriers rest on the dipoles of the film's faces, which the potential and the assumed amount of hydrogen set, and the standard errors leave that out. The potential feels no long-range field, and nothing keeps a film unpolarised. So a stack's barriers are for the film's middle, between faces whose own can differ by 2 eV. An insulator that is grown on a sheet may meet it quite differently, and its screening of the sheet's gap isn't included.", "A stack has a gap if r²SCAN gives it over 0.3 eV at its one k-point. The others are averaged in, and the mean is unsound if they are the majority.", "By our own rule, a cell is partly crystallised if its cations' strongest Bragg peak is over half a perfect crystal's. Glassy ones have 0.15 to 0.4 of it, and some lie between.", "The hybrid's gaps of these glasses can miss those of real films by about 2 eV either way. Silica's is 9.9 eV against a measured 8.9 (Afanas'ev and Stesmans, 2000).", "The quick quench leaves defects in some films, such as molecules of water, or silicon with under four anions."], "this_stack": {"electron_barrier_ev": 3.196, "hole_barrier_ev": -0.01, "r2scan_gap_at_one_k_point_ev": 0.569}, "mean_of_all_stacks": {"electron_barrier_ev": 3.368, "hole_barrier_ev": -0.182, "percent_with_a_gap": 50.0}, "partly_crystallised": false, "strongest_bragg_peak_of_the_cations": 0.184, "closest_pair_across_without_hydrogen": {"atoms": "S–O", "angstrom": 3.02}, "hydrogens_on_no_anion": 0, "oxygens_with_two_or_more_hydrogens": 0, "quench_ps": 15.3, "structure_from_learned_potential": {"lattice_angstrom": [[11.0, 0.0, 0.0], [-5.5, 9.526, 0.0], [0.0, 0.0, 25.979]], "sites_fractional": [["Mo", 0.1486, 0.6597, 0.059], ["S", 0.8154, 0.3256, 0.9991], ["S", 0.8159, 0.3269, 0.117], ["Mo", 0.3165, 0.9924, 0.06], ["S", 0.9824, 0.6598, 0.999], ["S", 0.9816, 0.6581, 0.1191], ["Mo", 0.1491, 0.1598, 0.0605], ["S", 0.813, 0.8248, 0.0011], ["S", 0.8165, 0.8258, 0.1207], ["Mo", 0.3146, 0.4919, 0.0603], ["S", 0.9814, 0.1567, 0.0012], ["S", 0.9822, 0.1607, 0.1199], ["Mo", 0.4824, 0.8265, 0.0608], ["S", 0.1503, 0.4932, 0.9992], ["S", 0.1462, 0.4931, 0.1184], ["Mo", 0.4821, 0.326, 0.0603], ["S", 0.1504, 0.994, 0.0007], ["S", 0.1495, 0.9929, 0.1191], ["Mo", 0.6489, 0.6585, 0.0611], ["S", 0.3151, 0.3254, 0.0006], ["S", 0.3157, 0.3261, 0.1204], ["Mo", 0.8145, 0.9915, 0.0609], ["S", 0.4828, 0.6597, 0.0021], ["S", 0.4815, 0.6589, 0.1208], ["Mo", 0.648, 0.1575, 0.0591], ["S", 0.3172, 0.8264, 0.0001], ["S", 0.3137, 0.8253, 0.1197], ["Mo", 0.8151, 0.4935, 0.0587], ["S", 0.4811, 0.1596, 0.0002], ["S", 0.4832, 0.1595, 0.1198], ["Mo", 0.9816, 0.8252, 0.0597], ["S", 0.6465, 0.4927, 0.0003], ["S", 0.6501, 0.4917, 0.12], ["Mo", 0.9829, 0.3259, 0.0588], ["S", 0.6486, 0.9904, 0.0002], ["S", 0.649, 0.9939, 0.1204], ["O", 0.6253, 0.0008, 0.346], ["Ca", 0.2832, 0.081, 0.7675], ["Ca", 0.6926, 0.7319, 0.3227], ["O", 0.3414, 0.5266, 0.6072], ["O", 0.0621, 0.6924, 0.3827], ["Ca", 0.8998, 0.4851, 0.65], ["Ca", 0.4201, 0.8516, 0.5011], ["O", 0.7109, 0.4998, 0.8696], ["Ca", 0.3688, 0.2973, 0.4635], ["O", 0.1266, 0.1614, 0.7939], ["O", 0.1699, 0.0827, 0.4202], ["Mg", 0.8927, 0.4174, 0.7572], ["O", 0.3958, 0.3528, 0.3769], ["O", 0.636, 0.6194, 0.5414], ["O", 0.3, 0.6457, 0.3314], ["Mg", 0.6387, 0.9206, 0.4125], ["Ca", 0.2323, 0.3629, 0.3111], ["O", 0.9194, 0.0871, 0.5956], ["Mg", 0.7217, 0.5168, 0.5067], ["Mg", 0.7308, 0.6112, 0.6095], ["Mg", 0.3432, 0.3829, 0.7931], ["Mg", 0.0595, 0.2898, 0.8206], ["O", 0.0619, 0.5636, 0.7257], ["Ca", 0.7265, 0.1132, 0.7667], ["O", 0.4191, 0.3073, 0.7367], ["O", 0.6581, 0.9986, 0.4843], ["Ca", 0.4505, 0.9654, 0.8417], ["O", 0.3502, 0.5029, 0.4805], ["O", 0.4798, 0.8296, 0.5849], ["Mg", 0.517, 0.0028, 0.6204], ["O", 0.8093, 0.3272, 0.2319], ["O", 0.7001, 0.7604, 0.6409], ["O", 0.4524, 0.6827, 0.7064], ["O", 0.8074, 0.4922, 0.5669], ["O", 0.0978, 0.9047, 0.2411], ["Mg", 0.3739, 0.6449, 0.2651], ["Mg", 0.0349, 0.0433, 0.2815], ["Ca", 0.6821, 0.8492, 0.7187], ["Ca", 0.86, 0.2009, 0.3489], ["Ca", 0.3556, 0.2894, 0.6501], ["O", 0.6246, 0.1852, 0.8794], ["O", 0.2333, 0.1643, 0.294], ["O", 0.7451, 0.5538, 0.3226], ["Mg", 0.823, 0.6078, 0.8117], ["O", 0.008, 0.6102, 0.8356], ["Mg", 0.7164, 0.7351, 0.4777], ["Mg", 0.5001, 0.6985, 0.633], ["Ca", 0.7103, 0.9248, 0.5609], ["Mg", 0.4163, 0.8531, 0.3403], ["O", 0.8122, 0.2852, 0.6998], ["O", 0.7425, 0.4638, 0.757], ["O", 0.9992, 0.2047, 0.2839], ["Mg", 0.4088, 0.8412, 0.7184], ["Mg", 0.7545, 0.387, 0.2957], ["Mg", 0.8643, 0.129, 0.4791], ["O", 0.6569, 0.7505, 0.4081], ["O", 0.1182, 0.9616, 0.5736], ["Ca", 0.8496, 0.4056, 0.8827], ["O", 0.4792, 0.5579, 0.2922], ["Mg", 0.3082, 0.0853, 0.5483], ["O", 0.935, 0.7097, 0.6394], ["O", 0.7007, 0.1768, 0.5956], ["Mg", 0.0913, 0.2136, 0.4224], ["O", 0.8601, 0.9172, 0.502], ["Ca", 0.3408, 0.0664, 0.2572], ["Mg", 0.0771, 0.1396, 0.7209], ["Ca", 0.8878, 0.9547, 0.825], ["O", 0.2536, 0.9769, 0.8445], ["Mg", 0.1614, 0.6061, 0.797], ["O", 0.3484, 0.2836, 0.5579], ["Ca", 0.5774, 0.295, 0.5738], ["Mg", 0.8573, 0.3396, 0.5557], ["Mg", 0.2212, 0.9521, 0.6386], ["Mg", 0.4286, 0.4972, 0.546], ["Mg", 0.0234, 0.0502, 0.5369], ["O", 0.1801, 0.6993, 0.5163], ["Ca", 0.8348, 0.5185, 0.3995], ["O", 0.5393, 0.5672, 0.7967], ["Ca", 0.6289, 0.1867, 0.4566], ["Ca", 0.0495, 0.7607, 0.7175], ["O", 0.4346, 0.85, 0.2584], ["Ca", 0.0014, 0.727, 0.5389], ["O", 0.4079, 0.1032, 0.6186], ["Ca", 0.2417, 0.8832, 0.4232], ["Mg", 0.115, 0.5539, 0.3579], ["O", 0.0061, 0.1663, 0.8808], ["Ca", 0.1291, 0.311, 0.5901], ["O", 0.9837, 0.8893, 0.8902], ["O", 0.1416, 0.0049, 0.6949], ["O", 0.8904, 0.3018, 0.8132], ["O", 0.1263, 0.3967, 0.3939], ["O", 0.2007, 0.4811, 0.2357], ["O", 0.3558, 0.0043, 0.3473], ["O", 0.8783, 0.0464, 0.7096], ["O", 0.8674, 0.3138, 0.4836], ["O", 0.0333, 0.4442, 0.595], ["O", 0.9226, 0.8785, 0.3245], ["O", 0.8525, 0.6678, 0.4653], ["Mg", 0.2963, 0.1474, 0.3607], ["O", 0.0739, 0.2259, 0.4995], ["O", 0.6602, 0.9013, 0.8012], ["O", 0.267, 0.8178, 0.6661], ["O", 0.3439, 0.7748, 0.7902], ["Ca", 0.9364, 0.9026, 0.4107], ["O", 0.5438, 0.2578, 0.2875], ["Mg", 0.482, 0.7085, 0.8074], ["O", 0.9392, 0.7992, 0.7862], ["O", 0.5099, 0.1072, 0.7715], ["Ca", 0.5677, 0.309, 0.819], ["Mg", 0.5596, 0.1365, 0.3393], ["Ca", 0.9881, 0.7207, 0.304], ["Ca", 0.2005, 0.1299, 0.8842], ["Mg", 0.9929, 0.3638, 0.2528], ["O", 0.4175, 0.8158, 0.417], ["O", 0.7124, 0.2879, 0.3755], ["O", 0.3909, 0.324, 0.8582], ["Ca", 0.9386, 0.9241, 0.6436], ["Mg", 0.0711, 0.8109, 0.8459], ["Ca", 0.2239, 0.5, 0.7026], ["Ca", 0.4057, 0.5901, 0.3999], ["Ca", 0.122, 0.4659, 0.48], ["Ca", 0.5893, 0.2386, 0.6982], ["O", 0.9591, 0.4603, 0.311], ["Mg", 0.5306, 0.4191, 0.3173], ["O", 0.5971, 0.9912, 0.6864], ["O", 0.3859, 0.0386, 0.4909], ["Ca", 0.5988, 0.5307, 0.721], ["Ca", 0.2342, 0.6628, 0.5959], ["O", 0.5814, 0.3431, 0.4857], ["O", 0.6041, 0.4272, 0.6453], ["O", 0.2154, 0.4602, 0.7913], ["O", 0.4784, 0.6606, 0.8819], ["Mg", 0.5423, 0.5225, 0.8715], ["O", 0.1648, 0.2908, 0.6733], ["O", 0.8907, 0.0814, 0.4096], ["Mg", 0.8144, 0.141, 0.6548], ["H", 0.5264, 0.9157, 0.2457], ["H", 0.0778, 0.8768, 0.2056], ["H", 0.2182, 0.4477, 0.2039], ["H", 0.7443, 0.274, 0.2055], ["H", 0.9402, 0.857, 0.9232], ["H", 0.4466, 0.6787, 0.9136], ["H", 0.9554, 0.1634, 0.9111], ["H", 0.5888, 0.187, 0.9131]]}, "structure_after_r2scan": {"lattice_angstrom": [[11.0, 0.0, 0.0], [-5.5, 9.526, 0.0], [0.0, 0.0, 25.979]], "sites_fractional": [["Mo", 0.0991, 0.706, 0.0619], ["S", 0.7661, 0.3726, 0.0015], ["S", 0.7654, 0.3742, 0.1217], ["Mo", 0.2661, 0.0393, 0.062], ["S", 0.9333, 0.7065, 0.0014], ["S", 0.9318, 0.7057, 0.1217], ["Mo", 0.0995, 0.2066, 0.0618], ["S", 0.7654, 0.8733, 0.0021], ["S", 0.7663, 0.8716, 0.1224], ["Mo", 0.2656, 0.539, 0.0622], ["S", 0.9306, 0.205, 0.0027], ["S", 0.9338, 0.2072, 0.1227], ["Mo", 0.4324, 0.8724, 0.0629], ["S", 0.0989, 0.539, 0.0018], ["S", 0.0987, 0.5394, 0.1223], ["Mo", 0.4336, 0.373, 0.0615], ["S", 0.1006, 0.0411, 0.0019], ["S", 0.0993, 0.04, 0.122], ["Mo", 0.599, 0.7056, 0.062], ["S", 0.2665, 0.3733, 0.0016], ["S", 0.2672, 0.3721, 0.1213], ["Mo", 0.7657, 0.0391, 0.063], ["S", 0.4321, 0.7066, 0.0026], ["S", 0.4323, 0.7046, 0.1228], ["Mo", 0.5997, 0.2058, 0.0619], ["S", 0.2667, 0.8725, 0.002], ["S", 0.2654, 0.8727, 0.1225], ["Mo", 0.7656, 0.5397, 0.0611], ["S", 0.4328, 0.2054, 0.0015], ["S", 0.4331, 0.2061, 0.1221], ["Mo", 0.933, 0.8732, 0.0617], ["S", 0.5991, 0.54, 0.0011], ["S", 0.5996, 0.539, 0.1219], ["Mo", 0.932, 0.3728, 0.0623], ["S", 0.599, 0.0376, 0.0027], ["S", 0.5993, 0.0401, 0.1231], ["O", 0.6362, 0.9808, 0.3416], ["Ca", 0.2983, 0.0784, 0.77], ["Ca", 0.7036, 0.7162, 0.3199], ["O", 0.3494, 0.509, 0.6048], ["O", 0.0734, 0.6757, 0.3798], ["Ca", 0.8999, 0.4706, 0.6507], ["Ca", 0.4312, 0.8409, 0.5], ["O", 0.7289, 0.4912, 0.8742], ["Ca", 0.384, 0.2812, 0.4608], ["O", 0.1232, 0.1418, 0.7978], ["O", 0.1816, 0.0708, 0.4176], ["Mg", 0.9059, 0.3972, 0.7577], ["O", 0.411, 0.3417, 0.3727], ["O", 0.6441, 0.6074, 0.5391], ["O", 0.3145, 0.6273, 0.3296], ["Mg", 0.6517, 0.908, 0.4105], ["Ca", 0.2464, 0.3504, 0.3102], ["O", 0.9258, 0.0704, 0.597], ["Mg", 0.7334, 0.5063, 0.5053], ["Mg", 0.7398, 0.6008, 0.6088], ["Mg", 0.3746, 0.3927, 0.7911], ["Mg", 0.0843, 0.2907, 0.824], ["O", 0.0729, 0.553, 0.7314], ["Ca", 0.738, 0.0991, 0.7666], ["O", 0.4365, 0.3027, 0.7372], ["O", 0.6683, 0.9818, 0.4836], ["Ca", 0.4652, 0.9594, 0.8426], ["O", 0.3556, 0.4817, 0.4772], ["O", 0.4889, 0.818, 0.5839], ["Mg", 0.5327, 0.9943, 0.6183], ["O", 0.8169, 0.2922, 0.2271], ["O", 0.7053, 0.7504, 0.6386], ["O", 0.451, 0.6711, 0.7031], ["O", 0.8221, 0.4888, 0.5659], ["O", 0.1117, 0.8907, 0.2378], ["Mg", 0.3843, 0.6318, 0.262], ["Mg", 0.0495, 0.0291, 0.2793], ["Ca", 0.6768, 0.8324, 0.7165], ["Ca", 0.8744, 0.1809, 0.3463], ["Ca", 0.3733, 0.2931, 0.6498], ["O", 0.6433, 0.1783, 0.8837], ["O", 0.2486, 0.15, 0.291], ["O", 0.7562, 0.5371, 0.3187], ["Mg", 0.8485, 0.5936, 0.8163], ["O", 0.0323, 0.606, 0.8462], ["Mg", 0.7282, 0.7229, 0.475], ["Mg", 0.5039, 0.6815, 0.6308], ["Ca", 0.7196, 0.8987, 0.5606], ["Mg", 0.4259, 0.8358, 0.3394], ["O", 0.8242, 0.2701, 0.7006], ["O", 0.7617, 0.4487, 0.763], ["O", 0.0149, 0.1912, 0.2801], ["Mg", 0.411, 0.8275, 0.7174], ["Mg", 0.7706, 0.3722, 0.2908], ["Mg", 0.8735, 0.1142, 0.4798], ["O", 0.668, 0.7366, 0.4056], ["O", 0.1289, 0.9482, 0.5754], ["Ca", 0.8713, 0.3922, 0.8845], ["O", 0.4935, 0.5435, 0.2842], ["Mg", 0.3187, 0.073, 0.5486], ["O", 0.9286, 0.6913, 0.6476], ["O", 0.7142, 0.1737, 0.597], ["Mg", 0.1003, 0.1986, 0.4229], ["O", 0.8749, 0.9001, 0.502], ["Ca", 0.3536, 0.0448, 0.2573], ["Mg", 0.0876, 0.1298, 0.7222], ["Ca", 0.8995, 0.9364, 0.8119], ["O", 0.2714, 0.977, 0.849], ["Mg", 0.1762, 0.6001, 0.8003], ["O", 0.3647, 0.2724, 0.5569], ["Ca", 0.5888, 0.2851, 0.5729], ["Mg", 0.8707, 0.3339, 0.5557], ["Mg", 0.2353, 0.9469, 0.6406], ["Mg", 0.4358, 0.4817, 0.5429], ["Mg", 0.033, 0.0368, 0.5383], ["O", 0.1887, 0.6839, 0.5143], ["Ca", 0.8426, 0.5032, 0.3973], ["O", 0.5661, 0.5715, 0.7956], ["Ca", 0.6446, 0.1743, 0.4555], ["Ca", 0.0645, 0.749, 0.7184], ["O", 0.4375, 0.8381, 0.2554], ["Ca", 0.0136, 0.7201, 0.5341], ["O", 0.4213, 0.0937, 0.6195], ["Ca", 0.2527, 0.8687, 0.4211], ["Mg", 0.1248, 0.5379, 0.3531], ["O", 0.0898, 0.2549, 0.8981], ["Ca", 0.1357, 0.2983, 0.5901], ["O", 0.9973, 0.9067, 0.889], ["O", 0.1537, 0.9951, 0.6981], ["O", 0.9059, 0.2852, 0.8153], ["O", 0.129, 0.3763, 0.3898], ["O", 0.2138, 0.4676, 0.2305], ["O", 0.3708, 0.9928, 0.3461], ["O", 0.8855, 0.0245, 0.7141], ["O", 0.8785, 0.3005, 0.4839], ["O", 0.0421, 0.4329, 0.5982], ["O", 0.9331, 0.8637, 0.3218], ["O", 0.8628, 0.6543, 0.462], ["Mg", 0.3087, 0.135, 0.3586], ["O", 0.0819, 0.2108, 0.4999], ["O", 0.6698, 0.889, 0.8016], ["O", 0.2673, 0.8009, 0.6658], ["O", 0.3576, 0.7692, 0.7918], ["Ca", 0.9482, 0.889, 0.4083], ["O", 0.56, 0.2407, 0.2832], ["Mg", 0.495, 0.7014, 0.81], ["O", 0.9603, 0.7817, 0.7894], ["O", 0.5233, 0.0997, 0.7737], ["Ca", 0.5862, 0.2995, 0.8205], ["Mg", 0.5759, 0.1221, 0.3365], ["Ca", 0.998, 0.7026, 0.301], ["Ca", 0.2148, 0.1357, 0.8827], ["Mg", 0.0076, 0.3486, 0.2483], ["O", 0.4283, 0.8032, 0.4156], ["O", 0.7331, 0.2732, 0.3714], ["O", 0.4103, 0.3221, 0.8559], ["Ca", 0.9464, 0.9091, 0.6465], ["Mg", 0.0886, 0.8102, 0.8511], ["Ca", 0.2276, 0.4883, 0.7023], ["Ca", 0.419, 0.5776, 0.3995], ["Ca", 0.1297, 0.4523, 0.4768], ["Ca", 0.5951, 0.2152, 0.6966], ["O", 0.9794, 0.4625, 0.3003], ["Mg", 0.5427, 0.4031, 0.3114], ["O", 0.6025, 0.982, 0.687], ["O", 0.3953, 0.0268, 0.4901], ["Ca", 0.6335, 0.5213, 0.7222], ["Ca", 0.2417, 0.6507, 0.5947], ["O", 0.5978, 0.3318, 0.4831], ["O", 0.6217, 0.4158, 0.6461], ["O", 0.2372, 0.4573, 0.792], ["O", 0.4896, 0.6476, 0.8857], ["Mg", 0.564, 0.5186, 0.8706], ["O", 0.1732, 0.2783, 0.6742], ["O", 0.8985, 0.0652, 0.4096], ["Mg", 0.8268, 0.1297, 0.6538], ["H", 0.5363, 0.9034, 0.2504], ["H", 0.0834, 0.8543, 0.2036], ["H", 0.2416, 0.4218, 0.2053], ["H", 0.7419, 0.2077, 0.2127], ["H", 0.9319, 0.8628, 0.9167], ["H", 0.4055, 0.6106, 0.9059], ["H", 0.9989, 0.1951, 0.9129], ["H", 0.5977, 0.1888, 0.9138]]}, "definitions": "The barrier for holes is the channel's valence edge less the insulator's, and that for electrons is the insulator's conduction edge less the channel's. By our own rule, the glass's valence edge passes over one filled level for every 20 anions, which in oxides usually puts it 0.2 to 0.7 eV under the highest, and with nitrogen can put it further. Its conduction edge passes over up to as many empty levels that are spread over fewer than ten atoms.", "run_times": ["r²SCAN and HSE06 on the channel in our DFT code, 2 runs (3 to 12 atoms): 8 to 30 s each on 16 vCPUs (AMD EPYC, Intel Xeon).", "melt, quench and vibrations of the glass with PET-MAD, 6 runs (120 atoms): 2,224 to 3,639 s each on 4 vCPUs (AMD EPYC).", "r²SCAN relaxation of the glass in our DFT code, 6 runs (120 atoms): 100 to 439 s each on 16 vCPUs (AMD EPYC, Intel Xeon).", "levels of the glass in our DFT code, once with HSE06 and twice with dielectric-dependent PBE0, 6 runs (120 atoms): 294 to 620 s each on 16 vCPUs (AMD EPYC).", "melt and quench of the film with PET-MAD, 16 runs (144 atoms): 1,894 to 3,994 s each on 4 vCPUs (AMD EPYC).", "relaxation of the sheet on the film with PET-MAD and D3, 16 runs (180 atoms): 524 to 746 s each on 4 vCPUs (AMD EPYC).", "r²SCAN+rVV10 relaxation of the stack in our DFT code, 16 runs (180 atoms): 77 to 166 s each on 16 vCPUs (AMD EPYC)."]}